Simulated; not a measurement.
{"formula": "Mg13Ag2", "space_group": "P-1", "property": "orbital make-up of the electronic states", "method": {"name": "r²SCAN, with Löwdin's projections of the states", "program": "our DFT code", "known_error": "In our tests on 61 crystals, our DFT code and VASP agreed within 0.05 eV on a centre and 1 point on a share nine times in ten, but another choice of orbitals often changes a share by 10 to 60% of itself, and typically moves a centre by 0.1 eV, or by 0.3 for an early metal's d and 0.7 for a metal's p."}, "notes": ["Our DFT code projects the states on free atoms' orbitals, made orthogonal by Löwdin's method, and our own script averages over energy, so counts and shares are approximate.", "A shell's centre is the mean energy of the middle 80% of its filled states, over all its element's atoms, and its marks are the means around their 10% and 90% points. Its count includes its share of the bonds, so a formally empty shell has one too.", "Energies are from the Fermi level, and states are counted down to −12 eV. A shell may have gaps between its marks, so its centre is a mean and needn't be a level. Weight in a distant band can pull a mark far out, and the centre too.", "Densities of states are of both spins, and are converged to about 5%, except beside narrow peaks and in dips. Those at the Fermi level are averaged over about 0.1 eV, so beside a steep edge they take in its tail."], "caution": "Some of these results are doubtful; see the notes after them.", "structure": {"cell": {"a": 6.016, "b": 7.494, "c": 7.886, "alpha": 65.85, "beta": 79.15, "gamma": 83.8}, "sites": [["Mg", "1a", 0, 0, 0], ["Mg", "2i", 0.1267, 0.4768, 0.7534], ["Mg", "2i", 0.1963, 0.2134, 0.174], ["Mg", "2i", 0.2538, 0.9386, 0.5806], ["Mg", "2i", 0.3211, 0.6654, 0.9801], ["Mg", "2i", 0.3623, 0.4121, 0.3955], ["Mg", "2i", 0.4849, 0.1387, 0.7925], ["Ag", "2i", 0.0621, 0.7635, 0.3799]], "relaxed_in": "r²SCAN", "starting_structure": "a calculated one from the Alexandria database"}, "values": {"filled_shells": {"Ag 4d": {"electrons_per_atom": 9.9, "centre_eV": -5.49, "lower_mark_eV": -5.7, "upper_mark_eV": -5.0}}, "states_at_the_fermi_level_per_eV_per_atom": 0.34, "mean_states_per_eV_per_atom_in_ranges_from_the_fermi_level": {"−1.5 to 0 eV": 0.34, "−0.3 to 0 eV": 0.32, "0 to 0.3 eV": 0.34, "0 to 1.5 eV": 0.4}, "shares_at_the_fermi_level_percent": {"Ag 4d": 1, "the rest": 99}, "states_at_the_fermi_level_per_eV_per_atom_of_its_element": {"Ag 4d": 0.028}}, "ground_state": {"method": "r²SCAN", "program": "our DFT code", "energy_above_hull_meV_per_atom": 36, "magnetic_order": "none"}, "notes_on_the_results": {"notes": ["Within 1.5 eV of the Fermi level the density of states, per eV and atom and averaged over about 0.1 eV, is highest (0.44) at +1.00 eV. Within 1.5 eV of the Fermi level it is lowest (0.31) at −0.70 eV.", "The rest of the states lies in shells that aren't named, such as most elements' outer s, or in no orbital, as between the atoms. At the Fermi level it is so large that the named shells are a poor description. Most metals' empty p shells aren't projected on, so their neighbours' counts and shares take in part of that weight."]}, "run_times": {"this_property": ["Our DFT code, r²SCAN single point with density of states (15 atoms, 150 k-points, 1,100-point k-mesh for the density of states): 74 s on 16 vCPUs (AMD EPYC)."]}}